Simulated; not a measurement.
{"formula": "GdBiF6", "space_group": "Amm2", "property": "electric field gradients and quadrupole couplings", "method": {"name": "r²SCAN", "program": "dft", "known_error": "In our tests on 74 crystals, none a known magnet or with a U, 83 quadrupole couplings lay typically 10% from the measured ones, but small ones can be far off, and in four salts with nearly degenerate d orbitals Fe's Mössbauer splittings were mostly 1.6 to 3 times too large."}, "notes": ["The gradients are for atoms at rest. Vzz is the tensor's principal value of largest size. A coupling is the size of eQVzz/h, for the isotope's tabulated quadrupole moment Q (Stone, IAEA, INDC(NDS)-0833, 2021, and for Bi arXiv:2503.19488). A site's number counts its element's sites in the structure's order. The gradients are calculated with harder PAW data than usual, which can change the gradients at elements other than Bi by about a tenth.", "Spin–orbit coupling is left out, which can move the gradients at and beside Gd and Bi. In our tests it moved some heavy elements' by next to nothing, and Bi's in Bi₂Se₃ by over half.", "The gradient at Gd is less sure than the known error says: in our tests on three metals, Gd's was 0.4 to 1.6 times the measured one.", "The gradients are those of the magnetic state, whose order, uneven filling of the orbitals or slight distortion can give a site a gradient or an asymmetry that the structure's symmetry forbids. Where it makes a site's atoms differ, the largest is given. An NQR line leaves out the hyperfine field of that order, which would split it.", "The remaining notes are on the crystal's structure and ground state.", "Without spin–orbit coupling, the gap in r²SCAN of a compound of Pb, Bi or Po can be far wider than the real one, as it is in PbTe and Bi₂Te₃.", "With spin–orbit coupling a gap in r²SCAN is usually too narrow, so it needn't be nearer the real one than the gap without.", "r²SCAN can choose the wrong magnetic order, or give one to a crystal that really has none."], "caution": "Some of these results are doubtful; see the notes after them.", "structure": {"cell": {"a": 7.125, "b": 3.736, "c": 7.821}, "sites": [["Gd", "2a", 0, 0, 0], ["Bi", "2b", 0.5, 0, 0.5054], ["F", "2a", 0, 0, 0.2988], ["F", "2b", 0.5, 0, 0.215], ["F", "4c", 0.1765, 0, 0.5939], ["F", "4c", 0.3157, 0, 0.9122]], "relaxed_in": "r²SCAN", "starting_structure": "a calculated one, made by putting other elements into a structure from the Materials Project or the Crystallography Open Database and relaxing it with the learned potential PET-OMat"}, "values": {"sites": {"Gd": {"Vzz_1e21_V_per_m2": 12.0, "asymmetry": 0.42, "isotope": "155Gd", "quadrupole_coupling_size_MHz": 367, "highest_NQR_line_MHz": 189}, "Bi": {"Vzz_1e21_V_per_m2": 1.24, "asymmetry": 0.5, "Vzz_axis": "along c (towards a neighbouring F)", "isotope": "209Bi", "quadrupole_coupling_size_MHz": 12.7, "highest_NQR_line_MHz": 2.07}, "F1": {"Vzz_1e21_V_per_m2": -4.23, "asymmetry": 0.48}, "F2": {"Vzz_1e21_V_per_m2": 6.69, "asymmetry": 0.94}, "F3": {"Vzz_1e21_V_per_m2": -3.99, "asymmetry": 0.56}, "F4": {"Vzz_1e21_V_per_m2": -5.0, "asymmetry": 0.05}}}, "ground_state": {"method": "r²SCAN", "program": "dft", "energy_above_hull_meV_per_atom": 22, "magnetic_order": "ferromagnetic", "kind_of_order_is_decided_in_this_method": false}, "notes_on_the_results": {"notes": ["By Löwdin's projections, Bi's p orbital along the axis of Vzz holds 0.40 electrons, and the two across it 0.41 each on average. These counts move charge from anions to cations, so they compare only between sites with like neighbours, and to about 0.03 electron. In our tests an imbalance of under 0.2 electron followed the gradient poorly.", "Where the asymmetry is near 1, Vzz's sign and axis say little.", "The remaining notes are on the crystal's structure and ground state.", "The magnetic order is undecided, since the lowest states are too close to rank with confidence."]}, "run_times": {"this_property": ["r²SCAN single point with electric field gradients (8 atoms, 384 k-points, spin-polarised, 800 eV cutoff): 2.7 min on 4 vCPUs (Intel Xeon).", "r²SCAN single point (8 atoms, 384 k-points, spin-polarised): 2.2 min on 4 vCPUs (Intel Xeon).", "Together these used 20 vCPU-minutes."]}}